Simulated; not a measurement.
{"formula": "LaCuMg2S4", "space_group": "Cmcm", "property": "refractive index and optical absorption", "method": {"name": "r²SCAN by independent particles, moved to HSE06's gap, without excitons, local fields, phonons or spin–orbit coupling", "program": "dft", "known_error": "In our tests on 54 crystals with direct gaps over 1.2 eV, it missed the refractive index measured below the gap by 3% on average, while Abbe numbers were about a quarter too high, and absorption near the edge was often only half the measured."}, "notes": ["r²SCAN misplaces the f levels of La, so the transitions from or to them are unreliable.", "The onsets share the error of HSE06's gap. In our tests on 80 compounds of Cu or Ag, HSE06 missed the measured gap by 0.35 eV on average, and was usually too narrow.", "Coordinates of k are in the reciprocal axes of the conventional cell.", "The remaining notes are on the crystal's structure and ground state.", "r²SCAN puts Cu's and Ag's filled d levels too high, so such a compound's gap is typically 0.6 to 1.1 eV too narrow, and can close."], "caution": "Some of these results are doubtful; see the notes after them.", "structure": {"cell": {"a": 3.839, "b": 12.507, "c": 12.87}, "sites": [["La", "4c", 0, 0.1184, 0.25], ["Cu", "4c", 0, 0.8491, 0.25], ["Mg", "8f", 0, 0.3733, 0.0553], ["S", "4a", 0, 0, 0], ["S", "4c", 0, 0.4464, 0.25], ["S", "8f", 0, 0.2711, 0.6143]], "relaxed_in": "r²SCAN", "starting_structure": "a calculated one from the Alexandria database"}, "values": {"refractive_index_at_long_wavelengths": 2.5, "electronic_permittivity": 6.26, "refractive_index_at_589_nm": 2.67, "refractive_index_at_589_nm_by_polarisation": {"along a": 2.73, "along b": 2.71, "along c": 2.56}, "birefringence_at_long_wavelengths": 0.121, "birefringence_at_589_nm": 0.167, "abbe_number": null, "onset_of_direct_absorption_at_1_per_μm_eV": 2.63, "onset_above_band_gap_eV": 0.61, "onset_of_direct_absorption_at_10_per_μm_eV": 3.61, "direct_absorption_at_589_nm_per_μm": 0, "efficiency_of_an_ideal_solar_cell_0.5_μm_thick_by_direct_absorption_percent": 7.4}, "ground_state": {"method": "r²SCAN", "program": "dft", "energy_above_hull_meV_per_atom": 42, "magnetic_order": "none"}, "notes_on_the_results": {"notes": ["Every transition is moved up by 0.63 eV, which makes the least direct gap 2.47 eV, as in HSE06. The band gap in HSE06 is 2.03 eV, and without phonons nothing is absorbed between the two.", "The transition across r²SCAN's least direct gap, at the zone-boundary point k = (0, 1, 0), is forbidden or nearly so: its Kane energy 2|p|²/m is under 0.01 eV. The first transition at that point whose mean Kane energy is 1 eV or more lies 1.33 eV higher.", "Some polarisation reaches 1 per μm at 2.59 eV, and at 2.78 eV all of them do, a spread of 0.18 eV. By axis, it is first reached at 2.59 eV along a, 2.78 eV along b and 2.72 eV along c.", "Up to 9 eV, the mean ε₂, smoothed, has peaks of 7.7 at 5.4 eV and 8.1 at 6.4 eV.", "The mean index rises by 0.1882 from 656 to 486 nm, for an Abbe number of 8.9, which doesn't count, since the crystal absorbs at or near those wavelengths.", "Sunlight (AM1.5G) offers 14.0 mA/cm² above the band gap of 2.03 eV, of which a film 500 nm thick on a mirror, with no reflection at its front, absorbs 4.7. With only the radiative loss of a perfect absorber with that gap, a film's efficiency would be 7.4%. That counts only direct absorption. With so indirect a gap a real film also absorbs with a phonon's help, as silicon does, and could be far more efficient."]}, "run_times": {"this_property": ["HSE06 single point (16 atoms, 96 k-points): 2.1 min on 32 vCPUs (AMD EPYC).", "r²SCAN single point with independent-particle optics, 2 runs (16 atoms, 80 k-points): 29 s (1 k-point for the optics, 50 empty bands) and 12 min (85 empty bands) on 4 vCPUs (AMD EPYC).", "Together these used 1.9 vCPU-hours."]}}